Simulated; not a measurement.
{"formula": "CaAuIn5", "space_group": "P4/mmm", "property": "relaxed structure and formation energy", "method": {"name": "r²SCAN", "program": "dft", "known_error": "On alloys and other crystals with few anions or none in our tests, it missed measured formation enthalpies by 0.05 eV per atom and volumes by 1.5% on average. Its competing phases and elements may have used any of our builds. Put on one zero, their energies agreed within 0.13 meV per atom in nine of ten, but about one magnetic run in fifty ended in another state."}, "notes": ["A learned potential took the relaxation's first steps, and DFT finished it. No distortion of lower symmetry was looked for, except any that an order of spins or orbitals brings, so the crystal may be unstable against one.", "The values with spin–orbit coupling rest on a further run, with no atom moved. All the others leave it out.", "The hull is built from a list of measured and predicted phases of these elements, in the same method. Most of those were relaxed by a learned potential and then loosely by DFT, which in a few left the potential's cell as it was.", "In our tests the cohesive energies of 22 transition metals missed by 0.4 eV per atom on average, and a compound carries its elements' errors in proportion.", "The states at the Fermi level are averaged over about 0.1 eV.", "A label such as In1 counts that element's sites, in the structure's order.", "The formation energy is relative to fcc Ca, fcc Au and tetragonal In.", "Our list of phases has no other structure of this formula, so none was compared."], "structure": {"cell": {"a": 4.811, "c": 7.525}, "sites": [["Ca", "1a", 0, 0, 0], ["Au", "1b", 0, 0, 0.5], ["In", "1c", 0.5, 0.5, 0], ["In", "4i", 0, 0.5, 0.2914]], "relaxed_in": "r²SCAN", "before_relaxation": {"source": "a calculated one from the Alexandria database", "space_group": "P4/mmm", "cell": {"a": 4.902, "c": 7.46}, "sites": [["Ca", "1a", 0, 0, 0], ["Au", "1b", 0, 0, 0.5], ["In", "1c", 0.5, 0.5, 0], ["In", "4i", 0, 0.5, 0.2892]]}}, "values": {"formation_energy_eV_per_atom": -0.348, "energy_above_hull_meV_per_atom": 41, "cohesive_energy_eV_per_atom": 2.85, "band_gap_eV": 0.0, "states_at_fermi_level_per_eV_per_atom": 0.41, "unenhanced_sommerfeld_coefficient_mJ_per_K2_per_mol_of_atoms": 0.97, "density_g_per_cm3": 7.73, "volume_Å3_per_atom": 24.88, "magnetic_order": "none", "formation_energy_with_spin_orbit_eV_per_atom": -0.356, "band_gap_with_spin_orbit_eV": 0.0, "states_at_fermi_level_with_spin_orbit_per_eV_per_atom": 0.42, "dimensions_of_bonding": 3, "is_polar": false, "nearest_neighbours_Å": {"Au–In": 2.87, "In–In": 3.14, "Ca–In": 3.25}, "neighbours": {"Ca": "12 In (8 at 3.25 and 4 at 3.40 Å)", "Au": "8 In at 2.87 Å [cube]", "In1": "8 In at 3.25 Å and 4 Ca at 3.40 Å [cuboctahedron]", "In2": "2 Au at 2.87 Å, 7 In (1 at 3.14, 2 at 3.25 and 4 at 3.40 Å) and 2 Ca at 3.25 Å"}, "shortest_distances_of_other_pairs_Å": {"Ca–Au": 3.76}, "lowest_mixture_of_other_formulas": [{"formula": "AuIn2", "space_group": "Fm-3m", "share_of_atoms": 0.429, "formation_energy_eV_per_atom": -0.312, "structure_is_from": "the Materials Project"}, {"formula": "CaIn2", "space_group": "P6_3/mmc", "share_of_atoms": 0.429, "formation_energy_eV_per_atom": -0.594, "structure_is_from": "the Materials Project"}, {"formula": "In", "share_of_atoms": 0.143}], "energy_above_that_mixture_meV_per_atom": 41}, "notes_on_the_results": {"notes": ["No moments survive from a start with parallel spins."]}, "run_times": {"relaxation_and_ground_state": ["The learned potential PET-MAD, first guess at the structure, which DFT may not use (7 atoms): 11 s on 4 vCPUs (Intel Xeon).", "r²SCAN single point, 4 runs (7 atoms): from 6 s (192 k-points, light settings) to 14 s (512 k-points) on 4 vCPUs (AMD EPYC), summing to 39 s.", "r²SCAN relaxation (7 atoms, 216 k-points, 6 steps): 19 s on 4 vCPUs (AMD EPYC).", "r²SCAN relaxation (7 atoms, 512 k-points, 5 steps): 11 s on 16 vCPUs (AMD EPYC).", "r²SCAN single point with band energies (7 atoms, 256 k-points, bands at 144 k-points): 15 s on 4 vCPUs (AMD EPYC).", "r²SCAN single point with density of states (7 atoms, 108 k-points, 864-point k-mesh for the density of states): 13 s on 4 vCPUs (AMD EPYC).", "r²SCAN+SOC single point with density of states (7 atoms, 108 k-points, 864-point k-mesh for the density of states): 17 s on 16 vCPUs (AMD EPYC).", "Together these used 14 vCPU-minutes."]}}